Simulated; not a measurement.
{"formula": "SbPO4", "space_group": "P2_1/m", "property": "point defect", "of": {"defect": "interstitial H"}, "method": {"name": "r²SCAN+rVV10 supercell at one k-point, searched from several starting structures in PBEsol, corrected for its size, and set against HSE06's band edges", "program": "VASP 6.6.1, with our DFT code for the band edges and the permittivity, and pydefect 0.10.1 for the correction", "known_error": "Hydrogen's levels were 0.07 eV from measured ones on average in eight semiconductors, though in wide gaps it came out deep where a shallow state is also seen; formation energies were 0.5 eV off for Schottky and Frenkel pairs, nearly all in halides, and a like calculation of neutral oxygen vacancies was 0.8 eV off."}, "notes": ["Charges from +1 to −1 were calculated, in a supercell of 48 atoms whose images lie 9.5 Å apart. There, at one mean-value k-point, away from Γ, VASP relaxed twelve defect structures with PBEsol, and then, with r²SCAN+rVV10, the best at each charge that the defect held. A relaxation stops, often at its first step in the second functional, once it is predicted to gain under 4 meV more in the first or 8 meV in the second, and that gain is counted. One that runs out of steps may have up to 50 meV left. The size correction (after Kumagai and Oba) uses a static permittivity of 6 to 33 by axis.", "Only its likeliest places were calculated, so a lower one may have been missed. Only the nearest neighbours are listed, so longer bonds may be left out. HSE06 often makes so wide a gap too narrow, by a few tenths of an eV or, in the widest, by over 2 eV, so levels may lie further from one edge or both than is given, and one just inside the true gap may be missed. The edges' error also passes into the formation energies of charged states, and of those with a shallow or localised carrier.", "The remaining notes are on the crystal's structure and ground state.", "The gap in r²SCAN+rVV10 is typically 20 to 30% too narrow, by our tests."], "values": {"host_band_gap_eV": 5.46, "stable_charges": [1, -1], "transition_levels": [{"charges": "+1/-1", "above_valence_band_eV": 3.31, "below_conduction_band_eV": 2.15}], "formation_energy_with_fermi_level_at_valence_band_top_eV": {"+1": -1.34, "0": 2.92, "-1": 5.28}, "formation_energy_with_fermi_level_in_mid_gap_eV": 1.39, "growth_for_these_energies": {"favours_the_defect": "most", "chemical_potentials_from_elements_at_0_K_eV": {"H": -0.71}, "in_equilibrium_with": ["H₂ gas at 1000 K and 1 bar"]}}, "structure": {"cell": {"a": 4.728, "b": 6.761, "c": 5.069, "beta": 94.91}, "sites": [["Sb", "2e", 0.2044, 0.25, 0.1733], ["P", "2e", 0.7227, 0.25, 0.6083], ["O", "2e", 0.3948, 0.25, 0.5523], ["O", "2e", 0.8277, 0.25, 0.3251], ["O", "4f", 0.1758, 0.5698, 0.2301]], "relaxed_in": "r²SCAN+rVV10", "starting_structure": "a calculated one from the Materials Project"}, "ground_state": {"method": "r²SCAN+rVV10", "program": "our DFT code", "energy_above_hull_meV_per_atom": 0, "magnetic_order": "none"}, "notes_on_the_results": {"notes": ["Aligned by the mean electrostatic potential, HSE06's valence-band top lies 0.52 eV below r²SCAN+rVV10's, and its conduction-band bottom 0.38 eV above r²SCAN+rVV10's, whose gap is 4.56 eV with the supercell's settings. These values leave out spin–orbit coupling, which narrows the ground state's gap by 0.03 eV. Unless it is said below, a deep level stays put while those edges move, so its depth changes by that edge's shift.", "The level (+1/−1) takes more than one electron at once (negative U), and there the charge 0 lies 0.95 eV higher.", "At a charge of +1, it has 1 O at 1.00 Å. At a charge of −1, it has 1 Sb at 1.82 Å.", "H₂ is taken as no richer than at 1000 K and 1 bar, and all else is at 0 K. Steam and hydrogen's other gaseous compounds are counted only as solids at 0 K, so in a crystal that hydrogen reduces easily the true formation energy is higher. With the Fermi level less than 1.34 eV above the valence-band top, or less than 0.18 eV below the conduction-band bottom, its energy is below zero, so it would form until it had pushed the Fermi level back."]}, "run_times": {"this_property": ["Our DFT code, r²SCAN single point, 2 runs (12 atoms): 7 s (60 k-points) and 16 s (240 k-points) on 4 vCPUs (AMD EPYC).", "Our DFT code, r²SCAN single point with band energies (12 atoms, 60 k-points, bands at 128 k-points): 8 s on 16 vCPUs (AMD EPYC).", "Our DFT code, r²SCAN single point with band energies, 2 runs (12 atoms): 8 s (108 k-points, bands at 4 k-points) and 10 s (60 k-points, bands at 29 k-points) on 4 vCPUs (AMD EPYC).", "Our DFT code, HSE06 single point with band energies (12 atoms, 45 k-points, bands at 6 k-points): 54 s on 16 vCPUs (AMD EPYC).", "Our DFT code, r²SCAN DFPT Γ-point phonons, permittivity and Born charges with their ground state (12 atoms, 60 k-points, further k-points of its own for the field's response): 22 s on 16 vCPUs (AMD EPYC).", "pydefect, finite-size charge corrections, 12 runs: 2 s each on 4 vCPUs (AMD EPYC), summing to 24 s.", "Its runs, timed or not, include those on the perfect crystal, and any on an element, but not those behind its hull of competing phases."]}}